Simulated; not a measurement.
{"formula": "LiBa4Ga5Se12", "space_group": "P-42_1c", "property": "relaxed structure and ground state", "method": {"name": "r²SCAN+D4", "program": "dft", "in_general": "The crystal is relaxed with density functional theory in a plane-wave PAW code, using r²SCAN+D4, with spin. That is r²SCAN, a meta-GGA functional, with the D4 correction for dispersion forces. DFT starts from a learned potential's guess (PET-MAD or PET-OMat) where that lies near the starting structure, and from the starting structure too where the guess goes far. A few collinear magnetic orders are tried wherever a moment survives, and the relaxation keeps the starting symmetry unless such an order lowers it. All this is at 0 K, for perfectly ordered crystals, without zero-point energy, spin–orbit coupling or a Hubbard U. D4 adds an attraction between pairs of atoms, whose strength goes by their elements, their numbers of neighbours and their estimated charges, and a term for triples. For many elements the pairs' strength can change abruptly with the number of neighbours, which put steps of up to 40 meV per atom in the energies of their measured crystals as we scaled the cells. Such steps turned up with Be, Na, Mg, K, Ca, Cr, Mn, Fe, Co, Ni, Rb, Sr, Tc, Ru, Pd, In, Sn, Cs, Ba, Eu, Re, Os, Tl and Pb, though seldom with some of them. Smaller ones, of up to about 7 meV per atom, also turned up with some of the other elements, most often Mo and W."}, "notes": ["The dispersion term of r²SCAN+D4 can change abruptly with an atom's number of neighbours. As we scaled measured crystals' cells, this put steps of up to 10 meV per atom in the energies of some with Ba. We didn't check this crystal or its elements' references for such a step. One could make its cell and energy wrong."], "structure": {"cell": {"a": 13.641, "c": 6.532}, "sites": [["Li", "2a", 0, 0, 0], ["Ba", "8e", 0.021, 0.3063, 0.0504], ["Ga", "2b", 0, 0, 0.5], ["Ga", "8e", 0.1431, 0.7559, 0.5529], ["Se", "8e", 0.0139, 0.642, 0.5494], ["Se", "8e", 0.095, 0.9034, 0.7349], ["Se", "8e", 0.197, 0.7933, 0.21]], "relaxed_in": "r²SCAN+D4", "starting_structure": "a measured one from the Crystallography Open Database", "before_relaxation": {"space_group": "P-42_1c", "cell": {"a": 13.591, "c": 6.515}, "sites": [["Li", "2a", 0, 0, 0], ["Ba", "8e", 0.0224, 0.2997, 0.0478], ["Ga", "2b", 0, 0, 0.5], ["Ga", "8e", 0.1416, 0.7566, 0.553], ["Se", "8e", 0.0123, 0.6405, 0.5455], ["Se", "8e", 0.0896, 0.9, 0.7392], ["Se", "8e", 0.196, 0.7919, 0.2097]]}}, "values": {"volume_Å3_per_atom": 27.62, "density_g_per_cm3": 5.06, "formation_energy_eV_per_atom": -1.439, "band_gap_eV": 2.45, "least_direct_gap_eV": 2.45, "magnetic_order": "none"}, "measured": ["Measured at 93 K: a = 13.591 Å and c = 6.515 Å (Yin et al., Dalton Transactions, 2012; COD 7018053). The relaxed volume is 1.0% larger. In the measured cell, the relaxed fractional coordinates put every atom within 0.10 Å of its measured place."], "notes_on_the_results": {"notes": ["Relaxed LiBa₄Ga₅Se₁₂: space group P-42_1c, 44 atoms in the primitive cell, 27.62 Å³ per atom, 5.06 g/cm³", "Neighbours: Li has 4 Se at 2.53 Å [LiSe₄ tetrahedron, angles 94 to 118°]. Ba has 9 Se (7 at 3.28 to 3.43 and 2 at 3.86 to 4.16 Å) and 3 Ga (1 at 3.84, 1 at 4.04 and 1 at 4.06 Å) [1 more Se at 4.83 Å]. Ga1 and Ga2 have 4 Se at 2.35 to 2.43 Å [GaSe₄ tetrahedron, angles 101 to 115°]. Se1 has 1 Ga at 2.35 Å and 4 Ba at 3.28 to 3.38 Å. Se2 has 2 Ga at 2.40 and 2.43 Å, 1 Li at 2.53 Å and 2 Ba at 3.37 and 3.86 Å. Se3 has 2 Ga at 2.41 and 2.43 Å (108° apart) and 3 Ba (1 at 3.40, 1 at 3.43 and 1 at 4.16 Å). The shortest Li–Ga distance is 3.27 Å and Ga–Ga 3.88 Å.", "Formation energy: −1.439 eV per atom, from bcc Li (space group Im-3m), bcc Ba (space group Im-3m), α-Ga (space group Cmce) and trigonal Se (space group P3_121).", "Magnetism: no moments survive from a start with parallel spins.", "Band gap (r²SCAN+D4): 2.45 eV, direct, at Γ."]}, "run_times": {"this_calculation": ["The learned potential PET-MAD, first guess at the structure, which DFT may not use (44 atoms): 14 s on 4 vCPUs (Intel Xeon).", "r²SCAN+D4 single point, 2 runs (44 atoms): 22 s (8 k-points, spin-polarised) and 24 s (32 k-points) on 16 vCPUs (AMD EPYC).", "r²SCAN+D4 relaxation (44 atoms, 8 k-points, 6 steps): 24 s on 16 vCPUs (AMD EPYC).", "r²SCAN+D4 single point with band energies, 2 runs (44 atoms, 8 k-points): 21 s (bands at 5 k-points) and 76 s (bands at 46 k-points) on 16 vCPUs (AMD EPYC).", "Together these used 45 vCPU-minutes."]}}